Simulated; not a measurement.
{"formula": "Te2O3F2", "space_group": "P-1", "property": "point defect", "of": {"defect": "C on O's site", "site": ["O", "2i", 0.0104, 0.8726, 0.7044]}, "method": {"name": "HSE06 supercell at one k-point, with the atoms held where r²SCAN+rVV10 left them after a search in PBEsol, and corrected for its size", "program": "VASP 6.6.1, with our DFT code for the band gap and the permittivities, and pydefect 0.10.1 for the correction", "known_error": "Only two deep acceptors' levels were checked, which were 0.06 and 0.13 eV deeper than measured."}, "notes": ["Charges from +4 to −2 were calculated, in a supercell of 70 atoms whose images lie 9.9 Å apart. There, at one mean-value k-point, away from Γ, VASP relaxed 28 defect structures with PBEsol, and then, with r²SCAN+rVV10, the best at each charge that the defect held. A relaxation stops, often at its first step in the second functional, once it is predicted to gain under 4 meV more in the first or 8 meV in the second, and that gain is counted. One that runs out of steps may have up to 50 meV left. The size correction (after Kumagai and Oba) uses a static permittivity of 8 to 21 by axis. Of three sites it is on the one that is lowest at a charge of −2, by 0.05 and 0.42 eV in PBEsol. Its other charges were started only there, and on another site its levels may differ.", "The remaining notes are on the crystal's structure and ground state.", "The gap in r²SCAN+rVV10 is typically 20 to 30% too narrow, by our tests."], "caution": "Some of these results are doubtful; see the notes after them.", "structure": {"cell": {"a": 5.073, "b": 6.225, "c": 6.821, "alpha": 98.32, "beta": 110.6, "gamma": 92.58}, "sites": [["Te", "2i", 0.1189, 0.4026, 0.2151], ["Te", "2i", 0.364, 0.0279, 0.7552], ["O", "2i", 0.0104, 0.8726, 0.7044], ["O", "2i", 0.14, 0.6838, 0.0665], ["O", "2i", 0.3874, 0.1504, 0.0699], ["F", "2i", 0.1762, 0.4606, 0.708], ["F", "2i", 0.3897, 0.8019, 0.5224]], "relaxed_in": "r²SCAN+rVV10", "starting_structure": "a calculated one from the Materials Project"}, "values": {"host_band_gap_eV": 4.66, "stable_charges": [4, 2, -2], "further_charges_may_be_stable": true, "transition_levels": [{"charges": "+4/+2", "above_valence_band_eV": 1.64, "below_conduction_band_eV": 3.02}, {"charges": "+2/-2", "above_valence_band_eV": 2.75, "below_conduction_band_eV": 1.91}]}, "ground_state": {"method": "r²SCAN+rVV10", "program": "our DFT code", "energy_above_hull_meV_per_atom": 0, "magnetic_order": "none"}, "notes_on_the_results": {"notes": ["VASP then ran HSE06 on seven of the defect's structures and on the perfect cell, with the atoms held. Those are the states that were stable in r²SCAN or might become so, and the hybrid hasn't tested any other charge. The valence-band top is the perfect cell's highest level, moved by r²SCAN's step from its k-point to the true top, and the gap of 4.7 eV is HSE06's by our DFT code. These values leave out spin–orbit coupling, which narrows the ground state's gap by 0.06 eV.", "As the Fermi level rises through the gap, the defect's charge goes from +4 to +2, then −2. (+4/+2) lies 1.64 eV above the valence-band top and 3.02 eV below the conduction-band bottom. It takes more than one electron at once, but there the charge +3 lies 0.01 eV higher, so near that a negative U isn't shown. (+2/−2) lies 2.75 eV above the valence-band top and 1.91 eV below the conduction-band bottom. It takes more than one electron at once (negative U), and there the charge +1 lies 0.09 eV higher, 0 lies 0.38 eV higher and −1 lies 0.56 eV higher.", "Counting from the valence-band top, the study from r²SCAN+rVV10's energies, in the same gap, has (+4/+3) at 1.55 eV; (+3/+2) at 1.62 eV; (+2/−2) at 2.62 eV.", "At a charge of −2, it has 3 Te at 2.02 to 2.06 Å, where O had 2 Te at 1.89 to 2.02 Å, and lies 0.4 Å off the site, and one Te atom has moved 0.8 Å towards the defect's site. At a charge of +2, it has 2 O at 1.26 Å, where O had 2 Te at 1.89 to 2.02 Å (of which 2 Te are now 2.14 to 3.84 Å away), and lies 2.5 Å off the site, and one F atom has moved 2.8 Å towards the defect's site. At a charge of +4, it has 2 O at 1.27 to 1.34 Å, where O had 2 Te at 1.89 to 2.02 Å (of which 2 Te are now 2.74 to 3.04 Å away), and lies 1.7 Å off the site, and one Te atom has moved 1.2 Å away from the defect's site.", "At a charge of +3, HSE06 leaves a force of 0.9 eV/Å, net of any in the perfect cell, on an atom of a localised state that misses being stable by 0.01 eV, so that state might gain up to some tenths of an eV by relaxing.", "At a charge of +4 at least one starting structure didn't settle, or rearranged the whole cell, and is left out.", "No charge more positive than +4 was calculated, though it may reach one, so a level may be missing. At a charge of +2 it has moved so far that it is really an interstitial beside a vacancy. Only the nearest neighbours are listed, so longer bonds may be left out.", "HSE06 often makes so wide a gap too narrow, by a few tenths of an eV or, in the widest, by over 2 eV, so levels may lie further from one edge or both than is given, and one just inside the true gap may be missed."]}, "run_times": {"this_property": ["Our DFT code, r²SCAN single point (14 atoms, 48 k-points): 10 s on 4 vCPUs (AMD EPYC).", "Our DFT code, r²SCAN single point (14 atoms, 210 k-points): 9 s on 16 vCPUs (AMD EPYC).", "Our DFT code, r²SCAN single point with band energies, 2 runs (14 atoms): 8 s (112 k-points, bands at 4 k-points) and 11 s (48 k-points, bands at 179 k-points) on 16 vCPUs (AMD EPYC).", "Our DFT code, r²SCAN single point with band energies, 2 runs (14 atoms, 48 k-points): 11 s (bands at 15 k-points) and 12 s (bands at 38 k-points) on 4 vCPUs (AMD EPYC).", "Our DFT code, HSE06 single point with band energies (14 atoms, 36 k-points, bands at 6 k-points): 83 s on 16 vCPUs (AMD EPYC).", "Our DFT code, r²SCAN DFPT Γ-point phonons, permittivity and Born charges with their ground state (14 atoms, 48 k-points, further k-points of its own for the field's response): 34 s on 16 vCPUs (AMD EPYC).", "pydefect, finite-size charge corrections, 35 runs: 2 to 4 s each on 4 vCPUs, summing to 82 s.", "Its runs, timed or not, include those on the perfect crystal, and the semilocal search for the defect's structures."]}}